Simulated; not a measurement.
{"formula": "CoNi4Pt3", "space_group": "C2/m", "property": "magnetic ground state among collinear orders", "method": {"name": "r²SCAN", "program": "dft", "known_error": "On metals of V to Ni other than oxides and halides in our tests, it told rightly whether a magnet has a net moment or is an antiferromagnet in 82 of 96, made strong magnets' net moments 14% too large on average, and gave moments to 13 of 22 that have no magnetic order. Its competing phases and elements may have used any of our builds. Put on one zero, their energies agreed within 0.13 meV per atom in nine of ten, but about one magnetic run in fifty ended in another state."}, "notes": ["The moments are spins alone, and a site's is that within a sphere whose radius is about 0.4 of its atom's shortest bond.", "A label such as Ni1 counts that element's sites, in the structure's order.", "The values with spin–orbit coupling rest on a further run, with no atom moved and the spins started along c. All the others leave it out.", "Moments that are too large can reverse the polarisation's sign, as they do in iron.", "r²SCAN puts the magnetic metals Cr, Fe and Co too low in energy beside many of their compounds, so one that has been made can seem unstable, most of all where that element is among its competing phases.", "In our tests r²SCAN made most magnetic metals' net moments too large, a few by over half. A weak moment can be several times too large, and even a large one may not be real."], "caution": "Some of these results are doubtful; see the notes after them.", "structure": {"cell": {"a": 16.758, "b": 2.663, "c": 4.59, "beta": 95.16}, "sites": [["Co", "2a", 0, 0, 0], ["Ni", "4i", 0.1219, 0, 0.3608], ["Ni", "4i", 0.3792, 0, 0.1147], ["Pt", "2d", 0, 0.5, 0.5], ["Pt", "4i", 0.2502, 0, 0.7496]], "relaxed_in": "r²SCAN", "starting_structure": "a calculated one from the Alexandria database"}, "values": {"magnetic_order": "ferromagnetic", "kind_of_order_is_decided_in_this_method": true, "net_moment_μB_per_formula_unit": 6.09, "magnetisation_T": 0.7, "site_moments_μB": {"Co": 2.08, "Ni1": 0.91, "Ni2": 0.95, "Pt1": 0.33, "Pt2": 0.22}, "spin_polarisation_at_fermi_level_percent": -58, "with_spin_orbit": {"sizes_of_spin_moments_μB": {"Co": 2.07, "Ni": 0.91, "Pt": {"from": 0.2, "to": 0.32}}, "net_spin_moment_μB_per_formula_unit": 5.97}, "without_it_on_the_same_k_points": {"sizes_of_spin_moments_μB": {"Co": 2.08, "Ni": 0.92, "Pt": {"from": 0.21, "to": 0.33}}, "net_spin_moment_μB_per_formula_unit": 6.05}, "list_of_orders": [{"order": "parallel spins", "energy_meV_per_magnetic_atom": 0}, {"order": "spins opposed in none of the Co–Ni1 pairs at 2.51 Å, none of the Ni1–Ni2 pairs at 2.75 Å and 1/3 at 4.55 Å", "energy_meV_per_magnetic_atom": 27}, {"order": "spins opposed in none of the Co–Ni1 pairs at 2.51 Å, all of the Ni1–Ni2 pairs at 2.75 Å and none at 4.55 Å", "energy_meV_per_magnetic_atom": 57}, {"order": "spins opposed in all of the Co–Ni1 pairs at 2.51 Å, none of the Ni1–Ni2 pairs at 2.75 Å and all at 4.55 Å (0.7 μB on Ni)", "energy_meV_per_magnetic_atom": 99}, {"order": "Co opposed to Ni (spins opposed in all of the Co–Ni1 pairs at 2.51 Å, none of the Ni1–Ni2 pairs at 2.75 Å and none at 4.55 Å)", "energy_meV_per_magnetic_atom": 102}]}, "ground_state": {"method": "r²SCAN", "program": "dft", "energy_above_hull_meV_per_atom": 55}, "notes_on_the_results": {"notes": ["By their coarse meshes of k-points, the list's energies can be several meV off.", "The polarisation is averaged over about 0.1 eV, and is negative since it favours the minority spin.", "This is the lowest state found from 26 collinear starts. The list's distances and energies, per Co or Ni atom, are from rougher runs with fewer k-points, on the structure relaxed from parallel spins. With the two compared states relaxed and with the full k-points, the best other state lies 25 meV per Co or Ni atom higher. The list leaves out further states, from +67 up."]}}